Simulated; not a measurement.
{"formula": "ZrNiCu", "space_group": "Cmcm", "property": "vacancy", "of": {"defect": "Ni vacancy", "charge": 0}, "method": {"name": "r²SCAN supercell, relaxed in a fixed cell", "program": "dft", "known_error": "In 25 pure metals the vacancy's energy was 0.3 eV from the measured one on average and up to 1.1 eV off; no alloy or metallic compound was checked, and of magnetic compounds only two oxides, whose O vacancies were 0.3 and 0.9 eV too high."}, "notes": ["It is in a supercell of 48 atoms that repeats every 9.5 Å.", "In the compound the chemical potential of Ni is at most its element's, and wherever it is lower, the vacancy costs less by as much."], "structure": {"cell": {"a": 4.023, "b": 8.819, "c": 4.981}, "sites": [["Zr", "4c", 0, 0.2975, 0.25], ["Ni", "4c", 0, 0.5978, 0.25], ["Cu", "4a", 0, 0, 0]], "relaxed_in": "r²SCAN", "starting_structure": "a guess, made by putting other elements into another crystal's structure, and relaxing or resizing it with learned potentials"}, "values": {"formation_energy_with_its_atom_put_in_its_element_eV": 1.78, "the_same_with_no_atom_moved_eV": 1.88, "element_as": "ferromagnetic fcc Ni (space group Fm-3m)", "change_of_net_moment_muB": 0.0}, "ground_state": {"method": "r²SCAN", "program": "dft", "energy_above_hull_meV_per_atom": 0, "magnetic_order": "none"}, "notes_on_the_results": {"notes": ["Relaxing moves the nearest atoms: 4 Cu by 0.01 Å inwards; 5 Zr by between 0.15 Å inwards and 0.02 Å outwards.", "A learned potential (PET-OMat) gave DFT its first guess, and found no other low minimum by pushing the atoms around this vacancy."]}, "run_times": {"this_property": ["The learned potential PET-OMat, relaxations of a supercell with a vacancy (47 atoms, 1 defect position): 25 s on 16 vCPUs (Intel Xeon).", "r²SCAN relaxation in a fixed cell, 2 runs (3×3×3 k-mesh, 4 steps): 51 s (47 atoms) and 62 s (48 atoms) on 16 vCPUs (Intel Xeon).", "r²SCAN single point, 5 runs: from 17 s (47 atoms, 3×3×3 k-mesh) to 2.9 min (47 atoms, 6×6×6 k-mesh) on 16 vCPUs, summing to 6.8 min.", "r²SCAN single point (6 atoms, 216 k-points): 24 s on 4 vCPUs (Intel Xeon).", "Together these used 2.4 vCPU-hours.", "Its runs, timed or not, include those on the perfect crystal, but not any shared ones behind its element's energy."]}}